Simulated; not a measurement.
{"formula": "V6ZnAl5", "space_group": "Immm", "property": "surface energy and work function", "of": {"face": "(0 1 1)", "terminations": ["Zn, with V at 0.55 Å beneath it as cut", "V, with Al at 0.46 Å and V at 1.11 Å beneath it as cut"]}, "method": {"name": "r²SCAN on a slab", "program": "dft", "known_error": "In our r²SCAN tests on four faces of Fe and Ni, work functions were 0.25 to 1.0 eV too low, and Fe's mean surface energy matched measurement; other magnets' are untested."}, "notes": ["The slab was started in the crystal's magnetic order, and no other was tried at the face.", "The surface stress is rough: in our test on one face of a metal, it went from 0.8 to 1.9 N/m with the mesh and the thickness.", "The moments are sizes, for each element's outermost atoms, however deep those lie. Each is within a sphere whose radius is about 0.4 of its atom's shortest bond, so a change in that bond at the face changes the value by that alone.", "The cut breaks 29.4 V–Al (2.66 to 2.90 Å), 14.7 V–Zn (2.71 to 2.93 Å), 7.3 V–V (2.68 Å) and 7.3 Zn–Al (2.64 Å) bonds per nm², for the two new faces together.", "The slab's two sides differ, so its energy and stress are their means, and any pair of numbers is in the order of the terminations.", "The slab is bare and stoichiometric. A learned potential (PET-OMat) chose its cut and starting positions, from which r²SCAN relaxed it, with its middle held. A reconstruction may have been missed, and no other thickness was tried.", "The remaining notes are on the crystal's structure and ground state.", "r²SCAN can give a metal moments that are too large, or that the real one lacks, and can choose the wrong order.", "r²SCAN's large moments on V made several metals' volumes over 5% too large in our tests."], "values": {"mean_surface_energy_J_per_m2": 2.21, "work_function_eV": [4.15, 3.85], "mean_tensile_surface_stress_averaged_over_directions_N_per_m": 0.8, "outer_atoms_move_out_from_slab_middle_A": [{"Zn": -0.16}, {"V": -0.07}], "moment_within_spheres_of_topmost_atoms_μB": [{"V": 2.26}, {"V": 2.44}], "their_moment_within_spheres_in_the_crystal_μB": [{"V": 1.75}, {"V": 1.75}]}, "structure": {"cell": {"a": 4.102, "b": 8.071, "c": 10.557}, "sites": [["V", "4g", 0, 0.2595, 0], ["V", "8l", 0, 0.2458, 0.332], ["Zn", "2b", 0, 0.5, 0.5], ["Al", "2c", 0.5, 0.5, 0], ["Al", "4i", 0, 0, 0.1581], ["Al", "4j", 0.5, 0, 0.3287]], "relaxed_in": "r²SCAN", "starting_structure": "a calculated one from the Alexandria database", "slab": {"atoms": 24, "thickness_A": 12.8, "surface_cell": {"a": 4.1, "b": 6.95, "gamma": 72.8}}}, "ground_state": {"method": "r²SCAN", "program": "dft", "energy_above_hull_meV_per_atom": 10, "magnetic_order": "antiferromagnetic"}, "notes_on_the_results": {"notes": ["Another cut of this face gives 2.17 J/m²."]}, "run_times": {"this_property": ["The learned potential PET-OMat, first guess at the structure, which DFT may not use (12 atoms): 8 s on 4 vCPUs (AMD EPYC).", "The learned potential PET-OMat, screening and relaxations of candidate slabs, 3 runs (at most 96 atoms): from 21 s (1 face) to 3.7 min (14 faces) on 16 vCPUs (AMD EPYC), summing to 4.8 min.", "r²SCAN relaxation in a fixed cell, 4 runs (spin-polarised, cell with vacuum): from 30 s (24 atoms, 45 k-points, 5 steps) to 12 min (60 atoms, 24 k-points, 5 steps) on 16 vCPUs, summing to 28 min.", "r²SCAN single point, 8 runs (spin-polarised): from 32 s (24 atoms, 98 k-points, cell with vacuum) to 10 min (48 atoms, 56 k-points, cell with vacuum) on 16 vCPUs, summing to 38 min.", "Together these used 19 vCPU-hours.", "These runs were for 4 cuts of its faces together."]}}